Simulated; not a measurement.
{"fragment": "SiBrCH3", "formula": "SiCH3Br", "face": "Mo₅Si₃(110)", "about": "Part of a network of reactions for the thermal atomic layer deposition of Mo5Si3 on itself. The slab was cut from the crystal at rev-vdW-DF2's lattice (a = 9.661, c = 4.905 Å), and is 6.8 Å thick, with its lowest 39% of atoms held and Si outermost. In rev-vdW-DF2 it had the lowest surface energy of 18 endings of 3 low-index faces that aren't polar, each in its smallest cell, at chemical potentials midway between those of the film's equilibria with its two neighbouring solids. In rev-vdW-DF2's tests of this slab with Cl, CO and an adatom, a finer k-mesh than the energies' moved an energy of adsorption by up to 0.01 eV (0.7%), a wider cell (where the site was the same) by 0.010 eV (0.5%), and more held layers by 0.11 eV (5.8%), where the percentages are of those energies' mean size.", "method": "Plane-wave PAW DFT. rev-vdW-DF2 made the structures and vibrations, from starts that learned potentials proposed, and r²SCAN+rVV10, optB88-vdW and RPBE are single points on those structures. optB88-vdW is close kin to rev-vdW-DF2, so their agreement shows little, and RPBE has no dispersion, so it binds large fragments too weakly. A star marks what is adsorbed. Each fragment is alone in its cell on a clean face, where a film that grows is crowded and rough. Energies are electronic, with no zero-point energy unless they say so. The slab is Mo30Si24, with its lowest 21 atoms held, in a cell of 1.01 nm² by 25 Å, with a dipole correction. Its k-mesh is 2×2 shifted for structures and 3×3 for energies, which are extrapolated from a Gaussian smearing of 0.2 eV. Each energy had a search for lower electronic states. rev-vdW-DF2's also tested for a magnet, and the other methods have spin only where it found one. Free molecules and solids were relaxed in rev-vdW-DF2 too, in cells and meshes of their own, and each method has one cutoff for them and the slab. Atoms count as bonded within 1.22 times the sum of their covalent radii plus 0.1 Å, and hollows of different stacking aren't told apart. Wavenumbers are with the slab held still, so by the reduced mass the stretch of a bond to one of its atoms is too low, by up to about half where that atom is much the lighter.", "search": "The learned potential PET-MAD relaxed 112 starts, which were made by docking it at random sites. It then tried 64 changes to the lowest. Another learned potential relaxed 144 more starts. DFT relaxed 4 of the proposed structures.", "known_errors": ["Against 9 binding energies of H, O and small molecules on Ru, Rh and Ir, derived from measurements, the mean absolute error was 0.33 eV (29% of the mean size) in rev-vdW-DF2, 0.49 (43%) in r²SCAN+rVV10, 0.33 (29%) in optB88-vdW and 0.29 (25%) in RPBE. In rev-vdW-DF2, all of them were too strong. RPBE's error is mostly that of NH₃ and two alkanes, which it binds too weakly or not at all. In rev-vdW-DF2, 7 differences between them of over 0.2 eV (0.61 on average) were 25% off, and 100% had the right sign. So rev-vdW-DF2 missed our pass mark (0.2 eV and 25%, with differences under 50% off and 85% right in sign). Trends between faces are barely tested. No measured case had a halogen, a precursor or a large ligand, or was on Mo or a compound.", "A random 75 early fragments were searched again, about three times as hard and from another seed. In rev-vdW-DF2 that found a state over 0.1 eV lower (3% of a mean formation energy) in 6 of them, by at most 0.8 eV. The larger ones among them had had about 50 to 65 starts on PET-MAD, where later ones have 112."], "first_starts_that_became_something_else_on_PET-MAD": {"SiCH3* + Br*": 29}, "formation_energy_eV": {"reaction": "CH4(g) + SiH4(g) + HBr(g) → SiBrCH3* + 3 H2(g)", "rev-vdW-DF2": -1.74, "r²SCAN+rVV10": -1.74, "optB88-vdW": -1.75, "RPBE": -0.83, "range": "0.92 eV, 61% of their mean size (0.01 eV without RPBE)", "signs": "agree"}, "in_rev-vdW-DF2": {"bonded": "Si to 2 Mo", "bonds_to_the_slab_Å": {"Si5–Mo(s)": [2.52, 2.52]}, "own_bonds_Å": {"C1–H2": 1.1, "C1–H3": 1.1, "C1–H4": 1.1, "C1–Si5": 1.89, "Si5–Br6": 2.31}, "bader_charge_e": -0.15, "bader_charges_e": {"C1": -0.71, "H2": 0.03, "H3": 0.01, "H4": 0.03, "Si5": 1.16, "Br6": -0.67}, "work_function_eV": {"clean": 4.92, "with_it": 5.04}, "d_band_centre_of_the_bonded_atoms_when_clean_eV": -0.32, "largest_move_of_a_slab_atom_Å": 0.15, "wavenumbers_cm-1": "32 38 85 93 155 176 195 239 371 675 728 771 1217 1387 1393 2929 3010 3016", "poses_and_their_eV_above_it_on_the_structures_mesh": [["Si to 2 Mo", 0.0], ["Si to 1 Mo and 1 Si", 0.45], ["Si to 1 Mo and 2 Si; Br to 2 Mo", 0.49]], "structure_Å": "C1 0.00 0.00 2.56; H2 0.53 0.72 3.19; H3 0.73 -0.68 2.10; H4 -0.68 -0.58 3.19; Si5 -0.97 0.90 1.22; Br6 -2.39 2.23 2.47; Mo(s) -0.03 1.93 -0.88; Mo(s) -1.93 -0.11 -0.88"}, "run_times": ["a search for a fragment's poses with the learned potential PET-MAD (60 atoms): 382 s on 16 vCPUs (AMD EPYC).", "relaxations with a learned potential, and not DFT (60 atoms): 19 s on one shared H100.", "rev-vdW-DF2 relaxation of a slab, 5 runs (54 to 60 atoms): 20 to 89 s each on 16 vCPUs (AMD EPYC).", "rev-vdW-DF2 single point on a slab, with a search for lower electronic states, 3 runs (54 to 60 atoms): 17 to 181 s each on 16 vCPUs (AMD EPYC, Intel Xeon).", "r²SCAN+rVV10 single point on a slab, with a search for lower electronic states, 2 runs (54 to 60 atoms): 51 to 106 s each on 16 vCPUs (AMD EPYC, Intel Xeon).", "optB88-vdW single point on a slab, with a search for lower electronic states, 2 runs (54 to 60 atoms): 41 to 78 s each on 16 vCPUs (Intel Xeon).", "RPBE single point on a slab, with a search for lower electronic states, 2 runs (54 to 60 atoms): 26 to 41 s each on 16 vCPUs (AMD EPYC, Intel Xeon).", "rev-vdW-DF2 force constants of an adsorbate by finite differences in the DFT code (60 atoms): 432 s on 16 vCPUs (AMD EPYC)."]}